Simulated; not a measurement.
{"formula": "Cs4CdSb2Cl12", "space_group": "R-3m", "property": "Bader charges", "method": {"name": "r²SCAN+rVV10, with Bader's analysis of the density", "program": "our DFT code", "known_error": "In our tests on over 100 crystals, our DFT code's and VASP's mean charges of an element differed by 0.01 e in the median, and by about 0.3 e at most, in perchlorates, where our DFT code's match a calculation with all the electrons."}, "notes": ["Sites are numbered by element in the order of the structure's list, and are given only where an element's atoms differ by 0.05 e or more.", "A Bader charge is not an oxidation state: in a salt it's usually smaller, and in an alloy it also counts how the atoms share the space.", "Our own script averages the atoms' charges, and gives any maximum of the density on a bond between two like atoms of a non-metal or metalloid to those atoms.", "The values leave out spin–orbit coupling.", "The remaining notes are on the crystal's structure and ground state.", "The gap of a halide in r²SCAN+rVV10 is typically 25 to 35% too narrow, by our tests."], "values": {"mean_charges_e": {"Cs": 0.89, "Cd": 1.21, "Sb": 1.69, "Cl": -0.68}, "charges_of_unlike_sites_e": {"Cl1": -0.64, "Cl2": -0.71}, "mean_basin_volumes_Å3": {"Cs": 38.4, "Cd": 15.3, "Sb": 18.3, "Cl": 32.5}}, "structure": {"cell": {"a": 7.505, "c": 36.646}, "sites": [["Cs", "6c", 0, 0, 0.1237], ["Cs", "6c", 0, 0, 0.3744], ["Cd", "3a", 0, 0, 0], ["Sb", "6c", 0, 0, 0.2446], ["Cl", "18h", 0.1601, 0.8399, 0.2071], ["Cl", "18h", 0.1621, 0.8379, 0.9586]], "relaxed_in": "r²SCAN+rVV10", "starting_structure": "a calculated one from the Open Quantum Materials Database"}, "ground_state": {"method": "r²SCAN+rVV10", "program": "our DFT code", "energy_above_hull_meV_per_atom": 0, "magnetic_order": "none"}, "run_times": {"this_property": ["Our DFT code, r²SCAN+rVV10 single point with Bader charges (19 atoms, 64 k-points): 28 s on 4 vCPUs (AMD EPYC)."]}}